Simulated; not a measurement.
{"formula": "K8SnSb4", "space_group": "Fd-3m", "property": "refractive index and optical absorption", "method": {"name": "r²SCAN+rVV10 by independent particles, moved to HSE06's gap, without excitons, local fields, phonons or spin–orbit coupling", "program": "dft", "known_error": "In our tests on 54 crystals with direct gaps over 1.2 eV, it missed the refractive index measured below the gap by 3% on average, while Abbe numbers were about a quarter too high, and absorption near the edge was often only half the measured."}, "notes": ["The remaining notes are on the crystal's structure and ground state.", "With spin–orbit coupling a gap in r²SCAN+rVV10 is usually too narrow, so it needn't be nearer the real one than the gap without."], "caution": "Some of these results are doubtful; see the notes after them.", "structure": {"origin_choice": 2, "cell": {"a": 16.224}, "sites": [["K", "16c", 0, 0, 0], ["K", "48f", 0.3986, 0.125, 0.125], ["Sn", "8a", 0.125, 0.125, 0.125], ["Sb", "32e", 0.2283, 0.2283, 0.2283]], "relaxed_in": "r²SCAN+rVV10", "starting_structure": "a measured one from the Crystallography Open Database"}, "values": {"refractive_index_at_long_wavelengths": 2.63, "electronic_permittivity": 6.91, "refractive_index_at_589_nm": 2.61, "abbe_number": null, "onset_of_direct_absorption_at_1_per_μm_eV": 0.87, "onset_above_band_gap_eV": 0.03, "onset_of_direct_absorption_at_10_per_μm_eV": 1.66, "direct_absorption_at_589_nm_per_μm": 7.5, "efficiency_of_an_ideal_solar_cell_0.5_μm_thick_by_direct_absorption_percent": 26.7}, "ground_state": {"method": "r²SCAN+rVV10", "program": "dft", "energy_above_hull_meV_per_atom": 0, "magnetic_order": "none"}, "notes_on_the_results": {"notes": ["Every transition is moved up by 0.36 eV, which makes the least direct gap 0.86 eV, as in HSE06. That is also its band gap, to within 0.02 eV.", "The transition across r²SCAN+rVV10's least direct gap, at Γ, is allowed: its Kane energy 2|p|²/m is 2.20 eV, as a mean over polarisations. That is summed over the 6 transitions within about 0.03 eV of the lowest.", "Up to 8 eV, the mean ε₂, smoothed by 0.1 eV, has 5 peaks, of which the lowest in energy and the most prominent are 2.9 at 1.7 eV, 3.4 at 2.3 eV, 8.6 at 4.0 eV and 8.3 at 4.6 eV.", "Light of 589 nm lies above the direct gap, so the index there is the real part of a complex one, which we haven't tested and which can change fast with the wavelength. The index rises by 0.0412 from 656 to 486 nm, for an Abbe number of 39.4, which doesn't count, since the crystal absorbs at or near those wavelengths.", "Sunlight (AM1.5G) offers 52.4 mA/cm² above the band gap of 0.84 eV, of which a film 500 nm thick on a mirror, with no reflection at its front, absorbs 51.8. With only the radiative loss of a perfect absorber with that gap, a film's efficiency would be 26.7%.", "Spin–orbit coupling, which is left out, narrows the least direct gap by 0.18 eV, and may move the onsets by as much. The absorption at 589 nm could then be much stronger.", "The onsets share the error of HSE06's gap. In our tests on 27 semiconductors to which it gave under 1 eV, HSE06 missed the measured gap by 0.2 eV on average.", "The remaining notes are on the crystal's structure and ground state.", "The ground state's band edges weren't searched for again with spin–orbit coupling, so its gap with that may be too wide.", "In r²SCAN+rVV10, a gap as narrow as this crystal's is often half the real one, or less."]}, "run_times": {"this_property": ["HSE06 single point with band energies (26 atoms, 16 k-points, bands at 2 k-points): 44 s on 32 vCPUs (AMD EPYC).", "r²SCAN+rVV10 single point with independent-particle optics (26 atoms, 3×3×3 k-mesh, 323 bands, k·p interpolation between the k-points): 88 s on 4 vCPUs (AMD EPYC).", "r²SCAN+rVV10 single point with independent-particle optics (26 atoms, 3×3×3 k-mesh, 1 k-point for the optics, 36 empty bands): 53 s on 4 vCPUs (AMD EPYC).", "Together these used 33 vCPU-minutes."]}}